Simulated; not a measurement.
{"what": "The least recoil energy that knocks ZnCl off a surface, as in sputtering and in the ion step of plasma atomic layer etching", "surface": "a rearranged form of amorphous InGaZnO₄ with OH, then modified (OH replaced by Cl: 8 in the cell, or 6.9 per nm²)", "kick": "It's given to the group ZnCl, led by its Zn, with ligands that it shared with its neighbours, along the outward normal. All its atoms get the same velocity, whereas a real collision usually hits one. Of a recoil of the Zn alone, only 65% would be the motion of the group as a whole, so its threshold could be quite different.", "series": "Other records change the material, its ending, the modifier, its coverage, the kicked atoms or the angle.", "method": "Born–Oppenheimer molecular dynamics in plane-wave PAW DFT, with r²SCAN in VASP, a cutoff of 400 eV and no dipole correction. It has Γ alone, Gaussian smearing of 0.08 eV, whose free energy it follows, and the PAW files Cl, Ga_d, H, In_d, O and Zn.", "search": "The kicked atoms are given one common velocity, and the rest start still, at 0 K. Velocity Verlet moves them on VASP's forces, with no thermostat and a time step that keeps each move under about 0.1 Å. As bonds stretch, the electrons are solved again from spin-polarised starts, and a lower state is taken. A trial near the threshold then goes back to about where that state became the lower. The energy that it still gains is added to the outward motion of the kicked atoms and their ligands. A trial ends once the leading atom has turned back, or has come clear, with whatever it carries, by 2.5 Å more than the covalent radii's sum and at least 4 Å, or by 0.8 Å less once it's over the whole slab and pulled by under 0.2 eV/Å. One that does neither in 1.6 ps or 700 steps, or that nears the slab's next image, counts as not leaving. One that is clear counts as leaving if it has energy to spare. That is its kinetic energy along the normal, less the binding that remains and the numerical drift of the total energy, of which a hot molecule, or one with atoms that weren't kicked, is charged only its rise's share. The binding comes from the slab and the fragment calculated apart, each neutral and as it stands. Kicks are tried until one that takes it off and one that doesn't lie within 6%. That assumes that a stronger kick never does less, which can fail where the atom runs into others or can take them with it. Where that seemed likely, a weaker kick was tried too.", "limits": "This is one site and one direction, and counts only the first flight. What leaves is taken to be neutral, and the electrons stay in their lowest state that was found. Their total spin is free to change, which a real flight may be too quick for, and would then cost more. There are no vibrations, which would spread the threshold, and no spin–orbit coupling, which would lower it for a heavy open-shell atom. It isn't the ion energy at which sputtering begins, since an ion passes on only part of its energy, and that has to be turned outwards.", "check_against_measurements": "Three thresholds in r²SCAN were checked against electron-beam damage. A threshold's largest part is the energy to free an atom, which was checked by 24 elements' cohesive energies, without zero-point or spin–orbit terms. In r²SCAN those are a mean of 0.36 eV (6%) off, and the differences between elements 0.51 eV (25%), of which 94% have the right sign. The three thresholds meet the marks that were set beforehand, and those differences miss theirs, of 20%. Neither check has a surface of this sort, so it's unchecked.", "slab": "Ga₁₂In₁₂Zn₁₂Cl₈H₆O₄₇, over 116 Å². The slab was cut from a glass that the learned potential PET-MAD-S 1.6 quenched from the melt, and that r²SCAN+rVV10 relaxed to zero stress. Its lower part is held, and carries three split water molecules. That potential placed the water, and annealed the slab, and r²SCAN+rVV10 then chose among several forms. This is one patch of 1.2 nm² of one glass, whose sites differ from each other and from other patches'. All that, and any count in its name, describes the surface as it was first made. A further search with nothing added, on learned potentials and then in DFT, found a rearranged form, which is the start here. Its energy against the first, in eV a cell, is -0.44 in r²SCAN+rVV10, -0.20 in RPBE and -0.43 in rev-vdW-DF2. Back bonds broken: 3 Ga–O, 2 In–O and 1 Zn–O. New ones: 2 In–O, 1 Ga–O and 1 Zn–O. A real surface needn't have this form. The modified layer is the lowest, in r²SCAN+rVV10 in our DFT code, of those that learned potentials proposed after 9,311 trial structures. A plasma leaves a layer that is less ordered, and often thicker. Its lattice is r²SCAN+rVV10's, from our DFT code. Its free atoms were relaxed in r²SCAN in VASP, to a largest force of 0.04 eV/Å.", "threshold_in_r²SCAN": {"eV": 12.7, "between_eV": [12.51, 13.2], "found": "where the spare energy vanishes, by interpolation", "the_Zn_leaves_just_above_it_as": "ZnCl", "ratio_to_the_frozen_removal_energy": 1.46, "note": "After a kick of 12.51 eV, ZnCl comes clear, but too slowly along the normal to get away. It then still has 1.2 eV of sideways motion, and wasn't followed further, so it might bounce off, and a kick under this threshold remove it in the end."}, "the_kicked_atoms": {"about": "In r²SCAN, before the kick. Bonds are judged by distance, up to 1.25 times the covalent radii's sum, but none is counted between a compound's cations, and only one for an H on a non-metal. Bader's charges scatter by about 0.1 e between like atoms.", "kicked_mass_Da": 100.8, "depth_of_the_Zn_under_the_highest_atom_Å": 1.7, "bonds_to_the_rest_Å": {"Zn–O": [1.93, 1.95, 2.03], "Zn–Cl": [2.57], "Cl–Zn": [2.31, 2.43]}, "bonds_within_the_group_Å": {"Zn–Cl": [2.53]}, "in_the_way": "Going straight, a kicked Zn would pass 1.93 Å from Cl 94. They're 2.57 Å apart at rest, and their covalent radii sum to 2.24. So it probably has to squeeze past, and the threshold may not be a measure of its bonds alone.", "Bader_charges_e": {"the_kicked_Zn": 1.3, "the_whole_group": 0.72, "mean_of_the_atoms_that_hold_it": {"Cl": -0.62, "O": -1.24, "Zn": 1.27}}, "the_slab's_gap_on_these_k_points_eV": 2.01}, "frozen_removal_energy": {"about": "The energy to take the kicked atoms far away with every atom frozen, theirs and the slab's, as single points on the r²SCAN structure. The slab and the free atoms are each neutral, and each the lowest that a few starting spins led to. The other methods start from r²SCAN's electronic states, and only rVV10 has long-range dispersion. Nothing relaxes, so it's more than a desorption energy.", "eV": {"r²SCAN": 8.72, "r²SCAN+rVV10": 9.11, "PBEsol": 8.39, "RPBE": 6.42, "HSE06": 8.5}, "the_methods": "agree that it costs energy", "spread_eV": 2.7, "spread_%_of_r²SCAN's": 30.9, "moments_in_r²SCAN_μB": {"free ZnCl": 1, "the slab that is left": 1.0}}, "trials_in_r²SCAN": [{"kick_eV": 12.51, "outcome": "ZnCl comes clear, but would fall back", "after_fs": 263, "steps_calculated": 121, "highest_rise_of_the_group's_centre_Å": 5.62, "kinetic_energy_along_the_normal_eV": 0.03, "binding_that_remains_eV": 0.28, "spare_eV": -0.3, "gained_by_changes_of_spin_state_eV": 0.03, "drift_of_the_total_energy_%_of_the_kick": 0.8}, {"kick_eV": 13.2, "outcome": "ZnCl leaves", "after_fs": 211, "steps_calculated": 102, "highest_rise_of_the_group's_centre_Å": 6.06, "kinetic_energy_along_the_normal_eV": 1.06, "binding_that_remains_eV": 0.33, "spare_eV": 0.68, "gained_by_changes_of_spin_state_eV": 0.02, "drift_of_the_total_energy_%_of_the_kick": 0.6}], "the_slowest_flight_that_left": {"about": "In r²SCAN, after the kick of 13.2 eV. The rise, the kinetic energy and the pull are along the normal, for the centre of mass of the kicked atoms with any ligands that hung on them, less any that have broken away. Their moment is that within the PAW spheres, which hold only part of it.", "columns": ["fs", "rise_Å", "kinetic_energy_eV", "the_cell's_potential_energy_eV", "pull_back_eV_per_Å", "moment_μB"], "rows": [[10.25, 0.51, 12.15, 0.99, 3.14, 0.0], [21.63, 1.04, 10.53, 2.33, 3.01, 0.0], [33.74, 1.56, 9.24, 2.91, 1.94, 0.0], [46.46, 2.08, 8.28, 3.32, 1.77, 0.0], [59.17, 2.57, 7.27, 4.41, 2.28, 0.0], [71.74, 3.02, 6.22, 5.08, 2.34, 0.0], [87.88, 3.55, 4.99, 5.8, 2.2, 0.0], [104.1, 4.02, 3.94, 6.67, 2.17, 0.0], [122.69, 4.5, 2.98, 7.29, 1.91, 0.0], [147.45, 5.04, 2.04, 7.53, 1.79, 0.0], [174.27, 5.51, 1.34, 8.24, 0.88, 0.21], [208.25, 6.02, 1.07, 9.09, 0.32, 0.42]], "hardest_pull_eV_per_Å": 3.14, "at_a_rise_of_Å": 0.6, "as_ZnCl_comes_clear": {"angle_from_the_normal_deg": 39, "kinetic_energy_of_its_sideways_motion_eV": 0.71, "kinetic_energy_of_its_rotation_and_vibration_eV": 1.28, "kinetic_energy_of_the_slab_eV": 1.16, "largest_move_of_an_atom_of_the_slab_Å": 1.47}}, "tests_of_the_method": {"The frozen removal energy in r²SCAN on a shifted 2×2 mesh": {"eV": 8.74, "difference_eV": 0.02, "difference_%": 0.2}}, "structure": {"about": "In Å, with atoms counted from 0.", "cell": [[10.829, 0.0, 0.0], [0.318, 10.751, 0.0], [0.0, 0.0, 25.6]], "symbols": ["O", "O", "Zn", "Zn", "O", "In", "In", "O", "O", "O", "Zn", "O", "O", "In", "Ga", "Ga", "O", "O", "O", "O", "O", "Zn", "O", "In", "In", "O", "O", "O", "O", "In", "O", "In", "Zn", "O", "Ga", "Zn", "In", "O", "Zn", "O", "O", "H", "H", "O", "H", "H", "O", "H", "H", "In", "O", "O", "O", "O", "Ga", "O", "O", "Zn", "O", "O", "Ga", "O", "O", "O", "Ga", "Ga", "In", "Zn", "Zn", "In", "In", "Ga", "O", "O", "O", "Ga", "O", "O", "Zn", "Zn", "O", "O", "O", "O", "Ga", "Ga", "Ga", "O", "Cl", "O", "Cl", "Cl", "Cl", "Cl", "Cl", "Cl", "Cl"], "positions": [[8.868, 9.608, 3.05], [4.489, 2.702, 5.114], [3.717, 7.121, 3.902], [6.086, 3.032, 4.03], [6.423, 4.947, 3.963], [3.377, 4.463, 5.578], [2.622, 1.39, 5.402], [1.716, 3.176, 5.243], [3.888, 10.652, 4.162], [0.259, 7.92, 5.051], [0.766, 6.134, 4.088], [2.601, 5.678, 4.016], [10.501, 5.272, 5.447], [7.698, 0.346, 4.124], [4.83, 9.322, 5.173], [9.493, 8.29, 4.071], [5.386, 7.717, 4.442], [3.435, 8.628, 6.243], [8.09, 4.944, 6.619], [6.345, 10.305, 5.376], [8.415, 7.617, 5.45], [1.709, 9.127, 5.236], [9.246, 10.39, 5.787], [6.727, 6.307, 5.645], [10.23, 7.105, 6.838], [7.258, 2.042, 5.269], [2.184, 5.177, 7.183], [3.678, 0.929, 7.12], [9.913, 2.411, 6.734], [0.573, 3.853, 6.89], [4.987, 5.459, 6.582], [7.68, 9.351, 6.783], [4.381, 7.154, 7.381], [0.994, 0.127, 5.881], [10.218, 0.599, 6.681], [8.079, 2.971, 6.749], [5.629, 1.426, 6.6], [6.286, 7.765, 7.385], [2.419, 8.978, 7.968], [6.467, 2.804, 7.964], [10.09, 6.826, 2.95], [9.985, 6.903, 2.0], [9.552, 5.044, 5.396], [6.706, 1.677, 2.732], [6.159, 1.301, 2.038], [6.772, 5.285, 3.134], [2.513, 8.651, 3.381], [1.832, 8.44, 2.737], [3.297, 10.146, 3.561], [2.3, 5.55, 9.272], [0.567, 8.535, 7.831], [3.312, 7.436, 8.903], [10.378, 5.4, 8.201], [7.129, 5.693, 9.191], [10.232, 9.286, 9.084], [8.794, 8.269, 8.331], [6.585, 0.11, 7.991], [5.729, 4.621, 8.221], [2.887, 10.232, 9.425], [1.411, 2.167, 8.157], [2.884, 1.22, 8.77], [9.807, 0.327, 8.522], [3.485, 1.977, 10.351], [8.768, 3.032, 9.476], [8.677, 4.88, 8.608], [7.154, 7.572, 9.177], [7.303, 1.372, 9.406], [4.109, 8.667, 10.169], [9.622, 0.083, 11.911], [1.942, 2.491, 11.964], [10.684, 2.129, 9.503], [4.655, 3.369, 10.672], [8.16, 7.817, 10.942], [0.409, 1.136, 11.243], [10.276, 6.511, 12.786], [7.974, 3.619, 11.343], [7.961, -0.012, 10.833], [1.001, 3.763, 10.497], [11.375, 7.883, 11.993], [1.879, 10.272, 11.165], [6.405, 2.826, 10.785], [5.986, 8.786, 10.068], [9.15, 5.012, 10.974], [10.941, 9.316, 10.75], [8.618, 6.49, 12.072], [7.185, 9.358, 11.387], [0.184, 5.109, 11.593], [4.23, 4.656, 9.467], [13.851, 8.389, 12.182], [1.203, 6.4, 10.775], [2.72, 0.629, 13.234], [6.937, 5.353, 12.942], [6.478, 9.473, 13.39], [8.7, 2.27, 12.918], [10.527, 9.614, 13.697], [3.943, 4.041, 12.666], [0.719, 3.957, 13.574]], "held_atoms": [0, 1, 2, 3, 4, 5, 6, 7, 8, 9, 10, 11, 12, 13, 14, 15, 16, 17, 18, 19, 20, 21, 22, 23, 24, 25, 26, 27, 28, 29, 30, 31, 32, 33, 34, 35, 36, 37, 38, 39, 40, 41, 42, 43, 44, 45, 46, 47, 48], "kicked_atoms": [78, 88], "direction_of_the_kick": [0, 0, 1], "moves_of_over_0.2_Å_by_the_end_of_the_trial_at_13.2_eV": {"Ga 54": [-0.1, 0.16, 0.09], "O 63": [0.09, 0.29, 0.08], "Ga 65": [0.14, -0.03, 0.15], "In 66": [0.03, 0.15, 0.22], "Zn 67": [0.23, 0.42, -0.43], "Zn 68": [-0.16, -0.07, 0.42], "In 70": [0.0, 0.17, 0.14], "O 72": [0.04, 0.05, 0.22], "O 74": [0.29, 0.2, 0.56], "Ga 75": [0.24, 0.45, 0.06], "O 76": [-0.12, 0.2, 0.37], "Zn 78": [-0.11, -0.29, 5.36], "Zn 79": [-0.32, -0.29, -0.24], "O 80": [0.21, 0.32, 0.04], "O 82": [0.43, 0.24, 0.38], "O 83": [-0.29, -0.02, 0.14], "Ga 84": [0.34, 0.3, 0.36], "Ga 86": [0.37, 0.45, 0.62], "Cl 88": [-3.47, -1.69, 7.34], "O 89": [0.52, -0.05, 0.34], "Cl 90": [0.09, -1.24, -0.79], "Cl 91": [0.2, 0.29, 0.16], "Cl 92": [-0.18, -0.07, 0.08], "Cl 93": [0.04, 0.28, 0.02], "Cl 94": [-0.52, 0.15, 0.57], "Cl 95": [0.1, -0.54, 0.15], "Cl 96": [0.3, -0.12, 0.12]}}, "run_times": ["r²SCAN relaxation in VASP (97 atoms): 1,506 s on 16 vCPUs (Intel Xeon).", "single point in VASP (r²SCAN), 6 runs (95 to 97 atoms): 215 to 3,260 s each on 16 vCPUs (AMD EPYC, Intel Xeon).", "single points of a free atom or molecule in VASP, in several spin states (r²SCAN), 3 runs (2 atoms): 59 to 104 s each on 16 vCPUs (AMD EPYC, Intel Xeon).", "a leg of a r²SCAN trajectory in VASP, 11 runs (97 atoms): 3,247 to 6,551 s each on 16 vCPUs (AMD EPYC, Intel Xeon).", "single points in VASP (r²SCAN, r²SCAN+rVV10, PBEsol, RPBE), 2 runs (95 to 97 atoms): 354 to 1,844 s each on 16 vCPUs (Intel Xeon).", "single points of a free atom or molecule in VASP, in several spin states (r²SCAN, r²SCAN+rVV10, PBEsol, RPBE) (2 atoms): 68 s on 16 vCPUs (AMD EPYC).", "r²SCAN single point in VASP, with Bader's charges by critic2 (97 atoms): 240 s on 16 vCPUs (Intel Xeon).", "single points in VASP (r²SCAN, HSE06), 2 runs (95 to 97 atoms): 1,085 to 2,653 s each on 16 vCPUs (AMD EPYC).", "single points of a free atom or molecule in VASP, in several spin states (r²SCAN, HSE06) (2 atoms): 84 s on 16 vCPUs (Intel Xeon)."]}